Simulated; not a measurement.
{"formula": "ZrMoSi", "space_group": "Pnma", "property": "surface energy and work function", "of": {"face": "(1 0 0)", "termination": "Si, with Mo at 0.78 Å beneath it as cut"}, "method": {"name": "r²SCAN on a slab", "program": "dft", "known_error": "In our r²SCAN tests, work functions were 0.2 eV too low on average and up to 0.7 (37 faces of 16 crystals), and five elements' mean surface energies within 21% of measurement; compounds' are untested."}, "notes": ["The surface stress is rough: in our test on one face of a metal, it went from 0.8 to 1.9 N/m with the mesh and the thickness.", "The cut parts a slightly buckled plane of atoms, and a face that ends in the whole plane can have very different values.", "The cut breaks 20.7 Zr–Mo (3.01 to 3.44 Å), 20.7 Zr–Si (2.75 to 2.92 Å) and 6.9 Mo–Si (2.63 Å) bonds per nm², for the two new faces together.", "The slab is bare and stoichiometric. A learned potential (PET-OMat) chose its cut and starting positions, from which r²SCAN relaxed it. A reconstruction may have been missed, and no other thickness was tried."], "values": {"surface_energy_J_per_m2": 2.76, "work_function_eV": 4.68, "tensile_surface_stress_averaged_over_directions_N_per_m": 2.2, "outer_atoms_move_out_from_slab_middle_A": {"Si": -0.07}}, "structure": {"cell": {"a": 6.979, "b": 3.527, "c": 8.219}, "sites": [["Zr", "4c", 0.0432, 0.25, 0.1679], ["Mo", "4c", 0.131, 0.25, 0.561], ["Si", "4c", 0.257, 0.25, 0.8631]], "relaxed_in": "r²SCAN", "starting_structure": "a calculated one from the Materials Project", "slab": {"atoms": 24, "thickness_A": 14.0, "surface_cell": {"a": 3.53, "b": 8.22, "gamma": 90.0}}}, "ground_state": {"method": "r²SCAN", "program": "dft", "energy_above_hull_meV_per_atom": 0, "magnetic_order": "none"}, "run_times": {"this_property": ["The learned potential PET-OMat, first guess at the structure, which DFT may not use (12 atoms): 9 s on 4 vCPUs (Intel Xeon).", "The learned potential PET-OMat, screening and relaxations of candidate slabs, 4 runs (at most 112 atoms): from 25 s (1 face) to 2.9 min (14 faces) on 16 vCPUs, summing to 4.4 min.", "r²SCAN relaxation in a fixed cell, 3 runs (24 atoms, cell with vacuum): from 28 s (44 k-points, 5 steps) to 57 s (66 k-points, 5 steps) on 16 vCPUs (AMD EPYC), summing to 2.1 min.", "r²SCAN single point, 4 runs: from 15 s (12 atoms, 1,120 k-points) to 53 s (24 atoms, 128 k-points, cell with vacuum) on 16 vCPUs (AMD EPYC), summing to 2.4 min.", "r²SCAN single point, 2 runs (12 atoms): 58 s (1,024 k-points) and 3.4 min (1,248 k-points) on 4 vCPUs (Intel Xeon).", "Together these used 2.7 vCPU-hours.", "These runs were for 3 cuts of its faces together."]}}